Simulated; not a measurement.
{"formula": "Sc2Pd9In", "space_group": "P4/mmm", "property": "orbital make-up of the electronic states", "method": {"name": "r²SCAN, with Löwdin's projections of the states", "program": "our DFT code", "known_error": "In our tests on 61 crystals, our DFT code and VASP agreed within 0.05 eV on a centre and 1 point on a share nine times in ten, but another choice of orbitals often changes a share by 10 to 60% of itself, and typically moves a centre by 0.1 eV, or by 0.3 for an early metal's d and 0.7 for a metal's p."}, "notes": ["Our DFT code projects the states on free atoms' orbitals, made orthogonal by Löwdin's method, and our own script averages over energy, so counts and shares are approximate.", "A shell's centre is the mean energy of the middle 80% of its filled states, over all its element's atoms, and its marks are the means around their 10% and 90% points. Its count includes its share of the bonds, so a formally empty shell has one too.", "Energies are from the Fermi level, and states are counted down to −12 eV, or −17 for Sc 3d, In 5s and In 5p. A shell may have gaps between its marks, so its centre is a mean and needn't be a level. Weight in a distant band can pull a mark far out, and the centre too.", "Densities of states are of both spins, and are converged to about 5%, except beside narrow peaks and in dips. Those at the Fermi level are averaged over about 0.1 eV, so beside a steep edge they take in its tail.", "The rest of the states lies in shells that aren't named, such as most elements' outer s, or in no orbital, as between the atoms. Most metals' empty p shells aren't projected on, so their neighbours' counts and shares take in part of that weight.", "The d shell of Sc is wide enough to take in part of the neighbours' states, so its weight in the filled states and at the Fermi level can be too high.", "These states are calculated without spin–orbit coupling, which would split In 5p."], "values": {"filled_shells": {"Sc 3d": {"electrons_per_atom": 1.7, "centre_eV": -2.53, "lower_mark_eV": -4.5, "upper_mark_eV": -0.5}, "Pd 4d": {"electrons_per_atom": 9.3, "centre_eV": -2.63, "lower_mark_eV": -4.3, "upper_mark_eV": -0.9}, "In 5s": {"electrons_per_atom": 1.2, "centre_eV": -5.57, "lower_mark_eV": -7.8, "upper_mark_eV": -0.5}, "In 5p": {"electrons_per_atom": 1.9, "centre_eV": -3.71, "lower_mark_eV": -5.5, "upper_mark_eV": -1.2}}, "states_at_the_fermi_level_per_eV_per_atom": 0.59, "mean_states_per_eV_per_atom_in_ranges_from_the_fermi_level": {"−1.5 to 0 eV": 1.15, "−0.3 to 0 eV": 0.9, "0 to 0.3 eV": 0.35, "0 to 1.5 eV": 0.2}, "shares_at_the_fermi_level_percent": {"Pd 4d": 71, "Sc 3d": 9, "In 5p": 3, "In 5s": 1, "the rest": 17}, "states_at_the_fermi_level_per_eV_per_atom_of_its_element": {"Sc 3d": 0.3, "Pd 4d": 0.55, "In 5s": 0.084, "In 5p": 0.18}}, "structure": {"cell": {"a": 3.981, "c": 11.961}, "sites": [["Sc", "2g", 0, 0, 0.333], ["Pd", "1c", 0.5, 0.5, 0], ["Pd", "2e", 0, 0.5, 0.5], ["Pd", "2h", 0.5, 0.5, 0.3351], ["Pd", "4i", 0, 0.5, 0.1692], ["In", "1a", 0, 0, 0]], "relaxed_in": "r²SCAN", "starting_structure": "a calculated one from the Alexandria database"}, "ground_state": {"method": "r²SCAN", "program": "our DFT code", "energy_above_hull_meV_per_atom": 3, "magnetic_order": "none"}, "notes_on_the_results": {"notes": ["Within 1.5 eV of the Fermi level the density of states, per eV and atom and averaged over about 0.1 eV, is highest (2.16) at the lower end of that range. Within 1.5 eV of the Fermi level it is lowest (0.12) at +1.05 eV."]}, "run_times": {"this_property": ["Our DFT code, r²SCAN single point with density of states (12 atoms, 243 k-points, 1,734-point k-mesh for the density of states): 26 s on 16 vCPUs (AMD EPYC)."]}}